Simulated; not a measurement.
{"material": "amorphous La₀.₆Hf₀.₄O₁.₇ on Si₃Ge", "family": "amorphous insulators on silicon, germanium and other cubic channels", "design": {"channel": "Si3Ge", "host": "La", "guest": "Hf", "share": 0.4, "nitrogen": 0}, "what": "one cell of amorphous La₀.₆Hf₀.₄O₁.₇", "formula": "Hf15La22O63", "method": "Quenched from the melt with the learned potential PET-MAD, which also gave the vibrations, and relaxed with its cell in r²SCAN (our DFT code). The gap with vibrations is from one snapshot, so its difference from the gap at rest is noisy. A gap is at Γ. It passes over one filled level for every 20 anions, and up to as many empty ones that are spread over fewer than ten atoms. The optical permittivity is from r²SCAN in VASP.", "check_against_measurements": {"summary": "This method failed its check, against internal photoemission from one group on 12 channels and photoemission from seven groups on silicon. Between channels, a change in the insulator's conduction edge over the channel's valence edge was 0.68 eV off (root mean square), where 0.5 was allowed and predicting no change gives 0.70. A change of insulator was 0.69 eV off for electrons, against 0.64, and 0.87 for holes, against 0.92. Without silica, both were about twice as far off as predicting no change. Against internal photoemission, the conduction edges of insulators other than silica lay 0.5 eV too low on silicon, on average, and 0.5 eV too high on germanium. Barriers for holes were 0.7 eV too high on average, and Al₂O₃'s and HfO₂'s on silicon 0.9 to 2.3 eV too high. Nine of the alloy channels weren't compared, SiGe among them. The channel's gap, which the barrier for electrons subtracts, is unchecked, as are the density, the permittivity and the bonds.", "properties": {}}, "caveats": ["By our own rule, a cell is partly crystallised if its cations' strongest Bragg peak is over half a perfect crystal's. Glassy ones have 0.15 to 0.4 of it, and some lie between.", "The hybrid's gaps of these glasses can miss those of real films by about 2 eV either way. Silica's is 9.9 eV against a measured 8.9 (Afanas'ev and Stesmans, 2000)."], "quench_ps": 14.4, "partly_crystallised": false, "density_g_cm3": 7.186, "optical_permittivity_zz": 4.126, "gap_ev": {"r2scan": 4.203, "hse06": 5.202, "dielectric_dependent_pbe0": 5.881, "dielectric_dependent_pbe0_with_vibrations": 5.823}, "cations": {"Hf": {"anions_around": 5.867, "median_bond_angstrom": 2.085}, "La": {"anions_around": 6.682, "median_bond_angstrom": 2.475}}, "largest_force_left_ev_angstrom": 0.046, "structure_from_learned_potential": {"lattice_angstrom": [[11.569, 0.0, 0.0], [0.0, 11.569, 0.0], [0.0, 0.0, 11.569]], "sites_fractional": [["O", 0.275, 0.8809, 0.1731], ["La", 0.3142, 0.2364, 0.6852], ["O", 0.2988, 0.2004, 0.4709], ["O", 0.4332, 0.5345, 0.8215], ["La", 0.7464, 0.5197, 0.3944], ["La", 0.1272, 0.9352, 0.8318], ["O", 0.1196, 0.0952, 0.9855], ["La", 0.3039, 0.945, 0.5729], ["O", 0.658, 0.4628, 0.7761], ["O", 0.3289, 0.9672, 0.3763], ["Hf", 0.58, 0.5591, 0.9169], ["O", 0.8879, 0.1939, 0.1], ["O", 0.4423, 0.8262, 0.6607], ["O", 0.5677, 0.9414, 0.3805], ["O", 0.5623, 0.8445, 0.1361], ["Hf", 0.182, 0.7323, 0.1484], ["Hf", 0.7309, 0.9963, 0.4426], ["La", 0.8128, 0.2361, 0.294], ["O", 0.8894, 0.4609, 0.6694], ["La", 0.5686, 0.2561, 0.8892], ["O", 0.845, 0.4285, 0.2195], ["O", 0.8547, 0.864, 0.4437], ["La", 0.8266, 0.4305, 0.0226], ["Hf", 0.1609, 0.9625, 0.3096], ["O", 0.8512, 0.3481, 0.4553], ["O", 0.9543, 0.583, 0.4082], ["O", 0.1844, 0.0679, 0.6773], ["O", 0.2341, 0.3217, 0.8669], ["O", 0.2012, 0.631, 0.5126], ["La", 0.3408, 0.536, 0.3953], ["La", 0.0248, 0.4188, 0.5221], ["O", 0.6172, 0.2616, 0.2364], ["Hf", 0.5156, 0.3791, 0.1719], ["O", 0.1682, 0.4233, 0.3777], ["O", 0.2127, 0.115, 0.2263], ["O", 0.6909, 0.6295, 0.0487], ["O", 0.9685, 0.0098, 0.7366], ["O", 0.4543, 0.6065, 0.5538], ["O", 0.8637, 0.2932, 0.88], ["La", 0.8854, 0.828, 0.2453], ["La", 0.2911, 0.479, 0.9752], ["Hf", 0.5093, 0.4583, 0.6456], ["Hf", 0.2083, 0.26, 0.3376], ["O", 0.1, 0.7962, 0.3028], ["O", 0.0988, 0.3011, 0.1893], ["O", 0.3413, 0.4253, 0.6046], ["La", 0.4841, 0.1634, 0.401], ["O", 0.7163, 0.7001, 0.2867], ["La", 0.7941, 0.774, 0.9414], ["La", 0.2945, 0.6484, 0.691], ["O", 0.5627, 0.514, 0.2738], ["O", 0.6787, 0.1611, 0.4587], ["O", 0.7012, 0.6187, 0.5698], ["O", 0.0475, 0.2596, 0.6523], ["O", 0.013, 0.0009, 0.2207], ["O", 0.0521, 0.4793, 0.0117], ["O", 0.5032, 0.2975, 0.7116], ["La", 0.5689, 0.7585, 0.5113], ["Hf", 0.5808, 0.6667, 0.1833], ["O", 0.6936, 0.1471, 0.7679], ["O", 0.135, 0.5572, 0.8008], ["O", 0.9967, 0.8071, 0.9019], ["Hf", 0.7859, 0.5901, 0.7167], ["O", 0.6255, 0.4073, 0.0156], ["O", 0.4772, 0.0522, 0.1841], ["La", 0.0407, 0.7459, 0.5102], ["O", 0.6092, 0.3963, 0.5209], ["Hf", 0.4352, 0.8942, 0.2606], ["La", 0.3316, 0.1328, 0.0425], ["O", 0.469, 0.5705, 0.0624], ["O", 0.4128, 0.3141, 0.0415], ["O", 0.0124, 0.6903, 0.114], ["O", 0.2356, 0.5861, 0.2061], ["O", 0.8667, 0.0655, 0.5514], ["La", 0.0412, 0.4962, 0.2272], ["O", 0.0619, 0.2002, 0.4224], ["O", 0.7911, 0.9168, 0.0782], ["Hf", 0.6492, 0.0022, 0.1391], ["O", 0.7611, 0.0284, 0.272], ["La", 0.5521, 0.9858, 0.7508], ["O", 0.4539, 0.7269, 0.3106], ["O", 0.8811, 0.5862, 0.8817], ["O", 0.6785, 0.9195, 0.5949], ["O", 0.7556, 0.9246, 0.813], ["O", 0.4173, 0.1017, 0.8702], ["La", 0.7445, 0.2779, 0.6215], ["Hf", 0.0404, 0.1046, 0.5734], ["La", 0.0424, 0.3672, 0.823], ["Hf", 0.0484, 0.1455, 0.1304], ["O", 0.6516, 0.1001, 0.0026], ["Hf", 0.8406, 0.9105, 0.6661], ["O", 0.6585, 0.6829, 0.8209], ["O", 0.1738, 0.8125, 0.682], ["O", 0.2107, 0.6967, 0.9807], ["O", 0.4518, 0.0768, 0.6044], ["O", 0.3799, 0.3313, 0.283], ["Hf", 0.0477, 0.6406, 0.927], ["O", 0.1069, 0.9616, 0.4756], ["La", 0.8356, 0.0985, 0.9094], ["O", 0.8831, 0.744, 0.6763]]}, "structure_after_r2scan": {"lattice_angstrom": [[11.486, -0.306, 0.145], [-0.306, 11.702, 0.173], [0.145, 0.173, 11.602]], "sites_fractional": [["O", 0.2862, 0.9027, 0.1718], ["La", 0.3173, 0.2356, 0.7156], ["O", 0.2977, 0.1136, 0.3978], ["O", 0.4128, 0.576, 0.8538], ["La", 0.7618, 0.5154, 0.3938], ["La", 0.1297, 0.933, 0.8331], ["O", 0.1143, 0.076, 0.98], ["La", 0.3127, 0.9656, 0.5637], ["O", 0.6567, 0.468, 0.7831], ["O", 0.3025, 0.8732, 0.3918], ["Hf", 0.5709, 0.5597, 0.9156], ["O", 0.8862, 0.1738, 0.0899], ["O", 0.4399, 0.8344, 0.6592], ["O", 0.5557, 0.9269, 0.4003], ["O", 0.5628, 0.8308, 0.1423], ["Hf", 0.1788, 0.757, 0.1494], ["Hf", 0.7211, 0.9966, 0.4394], ["La", 0.8091, 0.2378, 0.2754], ["O", 0.8913, 0.4727, 0.6563], ["La", 0.584, 0.2607, 0.8864], ["O", 0.8435, 0.4378, 0.2138], ["O", 0.8373, 0.8666, 0.4474], ["La", 0.8159, 0.4478, 0.0227], ["Hf", 0.1774, 0.9797, 0.3182], ["O", 0.8769, 0.3464, 0.433], ["O", 0.9635, 0.586, 0.4042], ["O", 0.1869, 0.079, 0.6777], ["O", 0.2034, 0.3358, 0.85], ["O", 0.1877, 0.5999, 0.5357], ["La", 0.3458, 0.5356, 0.3925], ["La", 0.0456, 0.4232, 0.5173], ["O", 0.6173, 0.278, 0.2363], ["Hf", 0.5073, 0.3835, 0.1662], ["O", 0.1774, 0.4246, 0.3615], ["O", 0.2145, 0.1251, 0.2017], ["O", 0.6828, 0.6277, 0.0424], ["O", 0.9686, 0.0033, 0.7322], ["O", 0.4419, 0.5922, 0.5722], ["O", 0.8401, 0.3031, 0.887], ["La", 0.8877, 0.837, 0.2513], ["La", 0.282, 0.4622, 0.9715], ["Hf", 0.5297, 0.4551, 0.6319], ["Hf", 0.2124, 0.2571, 0.3235], ["O", 0.0937, 0.8128, 0.2984], ["O", 0.0795, 0.289, 0.206], ["O", 0.3965, 0.3649, 0.5462], ["La", 0.4957, 0.2234, 0.4331], ["O", 0.7278, 0.6896, 0.2801], ["La", 0.7911, 0.7761, 0.9351], ["La", 0.2964, 0.6669, 0.7035], ["O", 0.5632, 0.5057, 0.2881], ["O", 0.6915, 0.162, 0.4457], ["O", 0.6783, 0.5918, 0.5762], ["O", 0.9968, 0.2542, 0.6642], ["O", 0.0174, 0.0134, 0.2397], ["O", 0.0469, 0.4835, 0.0155], ["O", 0.4627, 0.36, 0.7699], ["La", 0.5682, 0.7537, 0.5262], ["Hf", 0.5838, 0.6564, 0.1928], ["O", 0.6905, 0.153, 0.7564], ["O", 0.1451, 0.5723, 0.8203], ["O", 0.9858, 0.8025, 0.8851], ["Hf", 0.7861, 0.5902, 0.7142], ["O", 0.6175, 0.4064, 0.0131], ["O", 0.4922, 0.0335, 0.1921], ["La", 0.0584, 0.7456, 0.5055], ["O", 0.6321, 0.3688, 0.5318], ["Hf", 0.439, 0.8807, 0.2775], ["La", 0.3552, 0.0962, 0.0562], ["O", 0.4676, 0.5461, 0.0841], ["O", 0.4032, 0.296, 0.0494], ["O", 0.0107, 0.6937, 0.1139], ["O", 0.2331, 0.613, 0.2022], ["O", 0.8665, 0.065, 0.5474], ["La", 0.0447, 0.4987, 0.2246], ["O", 0.1054, 0.224, 0.462], ["O", 0.801, 0.9146, 0.0717], ["Hf", 0.6538, 0.9872, 0.1295], ["O", 0.7524, 0.0194, 0.2677], ["La", 0.5541, 0.9922, 0.7535], ["O", 0.4661, 0.7124, 0.3219], ["O", 0.8849, 0.5865, 0.8742], ["O", 0.6713, 0.9222, 0.5991], ["O", 0.7526, 0.9276, 0.8068], ["O", 0.4137, 0.1076, 0.8608], ["La", 0.7856, 0.2612, 0.6071], ["Hf", 0.0424, 0.1061, 0.5836], ["La", 0.0169, 0.3923, 0.8147], ["Hf", 0.0491, 0.1375, 0.1231], ["O", 0.6432, 0.0817, 0.9881], ["Hf", 0.8384, 0.9095, 0.6555], ["O", 0.6572, 0.6826, 0.8147], ["O", 0.1788, 0.8202, 0.6681], ["O", 0.197, 0.7559, 0.974], ["O", 0.456, 0.1091, 0.6107], ["O", 0.3762, 0.3383, 0.2905], ["Hf", 0.05, 0.6531, 0.9373], ["O", 0.1008, 0.9725, 0.4787], ["La", 0.8399, 0.1004, 0.8994], ["O", 0.8747, 0.744, 0.6613]]}, "run_times": ["r²SCAN and HSE06 on the channel's crystal in our DFT code (8 atoms): 120 s on 16 vCPUs (Intel Xeon).", "melt, quench and vibrations of the glass with PET-MAD, 6 runs (100 atoms): 1,805 to 3,463 s each on 4 vCPUs (AMD EPYC).", "r²SCAN relaxation of the glass in our DFT code, 6 runs (100 atoms): 272 to 474 s each on 16 vCPUs (AMD EPYC, Intel Xeon).", "levels of the glass in our DFT code, once with HSE06 and twice with dielectric-dependent PBE0, 6 runs (100 atoms): 453 to 999 s each on 16 vCPUs (AMD EPYC, Intel Xeon).", "melt and quench of the insulator on the channel with PET-MAD, 10 runs (212 atoms): 571 to 1,368 s each on 16 vCPUs (AMD EPYC, Intel Xeon).", "r²SCAN relaxation of the stack in our DFT code, 10 runs (212 atoms): 209 to 742 s each on 16 vCPUs (AMD EPYC, Intel Xeon)."]}